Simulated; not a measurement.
{"formula": "Ag2MgSiS4", "space_group": "I-4", "property": "point defect", "of": {"defect": "Mg on Si's site"}, "method": {"name": "HSE06 supercell at one k-point, with the atoms held where r²SCAN left them after a search in PBEsol, and corrected for its size", "program": "VASP 6.6.1, with our DFT code for the band gap and the permittivities, and pydefect 0.10.1 for the correction"}, "notes": ["Charges from +4 to −2 were calculated, in a supercell of 48 atoms whose images lie 10.5 Å apart. There, at one mean-value k-point, away from Γ, VASP relaxed 25 defect structures with PBEsol, and then, with r²SCAN, the best at each charge that the defect held. A relaxation stops, often at its first step in the second functional, once it is predicted to gain under 4 meV more in the first or 8 meV in the second, and that gain is counted. One that runs out of steps may have up to 50 meV left. The size correction (after Kumagai and Oba) uses a static permittivity of 7.3 to 7.9 by axis.", "Each charge's spin was chosen at a k-point that splits degenerate levels, and in PBEsol unless another came close there, so a higher one may be the true one. Only the nearest neighbours are listed, so longer bonds may be left out.", "The remaining notes are on the crystal's structure and ground state.", "r²SCAN puts Cu's and Ag's filled d levels too high, so such a compound's gap is typically 0.6 to 1.1 eV too narrow, and can close."], "caution": "Some of these results are doubtful; see the notes after them.", "structure": {"cell": {"a": 5.714, "c": 10.617}, "sites": [["Ag", "2a", 0, 0, 0], ["Ag", "2c", 0, 0.5, 0.25], ["Mg", "2b", 0, 0, 0.5], ["Si", "2d", 0, 0.5, 0.75], ["S", "8g", 0.2088, 0.276, 0.6348]], "relaxed_in": "r²SCAN", "starting_structure": "a calculated one from the Alexandria database"}, "values": {"host_band_gap_eV": 2.93, "stable_charges": [1, 0, -1, -2], "transition_levels": [{"charges": "+1/0", "above_valence_band_eV": 0.11, "below_conduction_band_eV": 2.82}, {"charges": "0/-1", "above_valence_band_eV": 0.61, "below_conduction_band_eV": 2.32}, {"charges": "-1/-2", "above_valence_band_eV": 1.06, "below_conduction_band_eV": 1.87}]}, "ground_state": {"method": "r²SCAN", "program": "our DFT code", "energy_above_hull_meV_per_atom": 6, "magnetic_order": "none"}, "notes_on_the_results": {"notes": ["VASP then ran HSE06 on four of the defect's structures and on the perfect cell, with the atoms held. Those are the states that were stable in r²SCAN or might become so, and the hybrid hasn't tested any other charge. The valence-band top is the perfect cell's highest level, moved by r²SCAN's step from its k-point to the true top, and the gap of 2.9 eV is HSE06's by our DFT code.", "As the Fermi level rises through the gap, the defect's charge goes from +1 to 0, then −1, then −2. (+1/0) lies 0.11 eV above the valence-band top and 2.82 eV below the conduction-band bottom. (0/−1) lies 0.61 eV above the valence-band top and 2.32 eV below the conduction-band bottom. (−1/−2) lies 1.06 eV above the valence-band top and 1.87 eV below the conduction-band bottom.", "Counting from the valence-band top, the study from r²SCAN's energies, in the same gap, has (0/−1) at 0.89 eV; (−1/−2) at 1.39 eV.", "At a charge of −2, it has 4 S at 2.39 Å, where Si had 4 S at 2.14 Å. At a charge of −1, with one unpaired electron and 47% of the atoms' spin on four S and one Ag, it has 4 S at 2.39 Å, where Si had 4 S at 2.14 Å. At a charge of 0, with two unpaired electrons, it has 4 S at 2.39 to 2.42 Å, where Si had 4 S at 2.14 Å. At a charge of +1, with one unpaired electron, it has 4 S at 2.31 to 2.48 Å, where Si had 4 S at 2.14 Å, and lies 0.6 Å off the site, and one S atom has moved 0.9 Å off its site, and two S have formed a bond of 2.11 Å.", "The level (+1/0) lies so near the valence-band top that the charge +1 may not be stable. HSE06 often makes so wide a gap too narrow, by a few tenths of an eV or, in the widest, by over 2 eV, so levels may lie further from one edge or both than is given, and one just inside the true gap may be missed."], "on_the_method": {"known_error": "This sort of defect wasn't checked systematically, but donors' levels deeper than 0.1 eV were 0.3 eV from measured ones on average, and anion vacancies' 0.5 eV."}}, "run_times": {"this_property": ["Our DFT code, r²SCAN single point (8 atoms, 4×4×4 k-mesh): 7 s on 4 vCPUs (Intel Xeon).", "Our DFT code, HSE06 single point with band energies (8 atoms, 4×4×4 k-mesh, bands at 1 k-point): 26 s on 16 vCPUs (Intel Xeon).", "Our DFT code, r²SCAN single point with band energies (8 atoms, 5×5×5 k-mesh, bands at 4 k-points): 6 s on 4 vCPUs (Intel Xeon).", "Our DFT code, r²SCAN DFPT Γ-point phonons, permittivity and Born charges with their ground state (8 atoms, 5×5×5 k-mesh, further k-points of its own for the field's response): 38 s on 16 vCPUs (Intel Xeon).", "pydefect, finite-size charge corrections, 38 runs: 2 to 4 s each on 4 vCPUs (AMD EPYC), summing to 99 s.", "Its runs, timed or not, include those on the perfect crystal, and the semilocal search for the defect's structures."]}}